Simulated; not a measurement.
{"material": "CuAu(101) on GaN(11−20) (wurtzite structure)", "family": "metal films on covalent crystals", "design": {"metal": "CuAu(101)", "substrate": "GaN(11-20)"}, "interface": "CuAu(101) on GaN(11−20) (wurtzite structure)", "metal_structure": "L1₀", "model": "A clean film on a clean face, at 0 K. It is strained to a common cell with at least six of its atoms to a layer, and never to a smaller one or a multiple of that, even where the two lattices match, so it usually meets the face at many different sites. The work of adhesion is the work to part them, or twice the metal's surface energy if that is less. The contact angle follows from it by the Young–Dupré equation.", "method": "r²SCAN+rVV10 with PAW at 450 eV, in the DFT code. The learned potential PET-MAD searched for the face's reconstruction and the film's placing, and DFT relaxed the lowest that it found, with the ceramic's lower half held and the film's outer layers rigid. There is no dipole correction. Each material's crystal and surface energy, and an insulator's band edges, were calculated once beforehand, and aren't among this design's timed runs.", "check_against_measurements": {"summary": "This method failed its check. The work of adhesion was compared with published wetting, mostly read at second hand. Nearly all is of liquid drops, whose works were divided by 0.78, the median ratio of the liquids' measured tensions to the calculated surface energies. On 27 pairs, changes were 0.65 J/m² off, where 0.45 was allowed and predicting none gives 0.61, and the values were 0.7 J/m² too high on average, perhaps because the measured faces were oxidised. Changes of metal on one crystal were 0.44 off, against 0.70, and changes of crystal 0.92, against 0.36. The angle was not scored, and the height and the barrier are unchecked. Only six of the listed crystals were compared, and no film of Sb, Bi or a compound.", "properties": {}}, "known_limit": "The work to part is the strained film's, while the metal's surface energy is the unstrained one. The contact angle, the cap on the work of adhesion and any interface energy therefore mix the two, and may be biased where the strain changes the film's area by over 5%, as it does in this cell. The size of that bias wasn't calculated.", "warnings": ["The film is perfectly ordered, and none of its elements is let gather at a face. Its contact angle is only formal."], "work_of_adhesion_J_per_m2": 1.5, "work_to_part_J_per_m2": 1.5, "work_to_part_before_sides_relax_J_per_m2": 2.34, "work_to_part_by_PET_MAD_J_per_m2": 0.98, "given_back_as_sides_relax_J_per_m2": {"film": 0.44, "ceramic": 0.4}, "contact_angle_degrees": 86, "metal_surface_energy_J_per_m2": 1.41, "ceramic_surface_energy_mean_of_both_faces_J_per_m2": 2.18, "first_layer_above_highest_ceramic_atom_angstrom": 2.11, "first_layer_to_nearest_ceramic_atom": {"Au–Ga": {"least_angstrom": 2.5, "mean_angstrom": 2.72, "film_atoms": 7, "film_atoms_near_the_least": 5, "near_means_within_angstrom": 0.35}, "Au–N": {"least_angstrom": 2.29, "mean_angstrom": 2.93, "film_atoms": 7, "film_atoms_near_the_least": 2, "near_means_within_angstrom": 0.35}, "Cu–Ga": {"least_angstrom": 2.53, "mean_angstrom": 2.7, "film_atoms": 7, "film_atoms_near_the_least": 7, "near_means_within_angstrom": 0.35}, "Cu–N": {"least_angstrom": 1.94, "mean_angstrom": 2.44, "film_atoms": 7, "film_atoms_near_the_least": 4, "near_means_within_angstrom": 0.35}}, "in_the_top_angstrom_of_a_cell_of_the_bare_face": "2 N and 2 Ga", "area_angstrom2": 85.4, "film_principal_strains": [-0.0208, -0.035], "angle_as_laid_between_film_shortest_in_plane_bond_and_face_shortest_repeat_degrees": 0.0, "k_mesh": [5, 2, 1], "electron_barrier_with_HSE06_edges_eV": 1.51, "ceramic_HSE06_gap_on_its_mesh_eV": 3.25, "barrier_range_over_the_middle_atoms_eV": 0.11, "barrier_definition": "The bulk's HSE06 conduction edge, lined up on the electrostatic potential at the slab's middle atoms, less the slab's r²SCAN+rVV10 Fermi level. The range is the span of those atoms' line-ups. That span is between single sites of a thin, relaxed slab, and isn't the mean's error. In 173 test designs the innermost atoms alone moved the mean by at most about 0.25 eV.", "bulk_HSE06_and_r2SCAN_edges_seconds_on_16_CPUs": 12, "crystals": ["CuAu is indexed in P4/mmm, with a = 2.845 Å, c = 3.533 Å, as DFT relaxed it. It started from the Crystallography Open Database's entry 9004223, which PET-MAD relaxed first."], "structure_relaxed_by_PET_MAD": {"cell_angstrom": [[0.0, 5.173, 0.0], [-16.504, 0.0, 0.0], [0.0, 0.0, 28.092]], "elements": ["Ga", "Ga", "Ga", "Ga", "Ga", "Ga", "N", "N", "N", "N", "N", "N", "Ga", "Ga", "Ga", "N", "N", "N", "Ga", "Ga", "Ga", "N", "N", "N", "Ga", "Ga", "Ga", "Ga", "Ga", "Ga", "N", "N", "N", "N", "N", "N", "Ga", "Ga", "Ga", "Ga", "Ga", "Ga", "N", "N", "N", "N", "N", "N", "Ga", "Ga", "Ga", "Ga", "Ga", "Ga", "N", "N", "N", "N", "N", "N", "Ga", "Ga", "Ga", "N", "N", "N", "Ga", "Ga", "Ga", "N", "N", "N", "Cu", "Cu", "Cu", "Cu", "Cu", "Cu", "Cu", "Au", "Au", "Au", "Au", "Au", "Au", "Au", "Cu", "Cu", "Cu", "Cu", "Cu", "Cu", "Cu", "Au", "Au", "Au", "Au", "Au", "Au", "Au", "Cu", "Cu", "Cu", "Cu", "Cu", "Cu", "Cu", "Au", "Au", "Au", "Au", "Au", "Au", "Au", "Cu", "Cu", "Cu", "Cu", "Cu", "Cu", "Cu", "Au", "Au", "Au", "Au", "Au", "Au", "Au"], "positions_angstrom": [[-3.49, 5.05, 5.707], [-8.991, 5.05, 5.707], [-14.493, 5.05, 5.707], [-2.012, 2.463, 5.707], [-7.513, 2.463, 5.707], [-13.014, 2.463, 5.707], [-3.68, 3.239, 5.5], [-9.181, 3.239, 5.5], [-14.682, 3.239, 5.5], [-1.822, 0.653, 5.5], [-7.324, 0.653, 5.5], [-12.825, 0.653, 5.5], [-4.595, 2.587, 7.051], [-10.097, 2.587, 7.051], [-15.598, 2.587, 7.051], [-4.59, 0.642, 7.08], [-10.091, 0.642, 7.08], [-15.593, 0.642, 7.08], [-0.906, 0.001, 7.051], [-6.408, 0.001, 7.051], [-11.909, 0.001, 7.051], [-0.912, 3.228, 7.08], [-6.413, 3.228, 7.08], [-11.914, 3.228, 7.08], [-3.668, 5.164, 8.689], [-9.169, 5.164, 8.689], [-14.67, 5.164, 8.689], [-1.834, 2.578, 8.689], [-7.335, 2.578, 8.689], [-12.837, 2.578, 8.689], [-3.668, 3.215, 8.689], [-9.169, 3.215, 8.689], [-14.67, 3.215, 8.689], [-1.834, 0.629, 8.689], [-7.335, 0.629, 8.689], [-12.837, 0.629, 8.689], [-0.927, 5.174, 10.281], [-6.41, 5.172, 10.274], [-11.921, 5.152, 10.271], [-4.584, 2.589, 10.273], [-10.094, 2.568, 10.26], [-15.586, 2.58, 10.277], [-0.917, 3.224, 10.276], [-6.418, 3.222, 10.273], [-11.93, 3.199, 10.294], [-4.578, 0.639, 10.29], [-10.087, 0.619, 10.272], [-15.594, 0.63, 10.266], [-3.686, 0.027, 11.926], [-9.157, -0.022, 11.864], [-14.671, -0.014, 11.85], [-1.845, 2.603, 11.867], [-7.333, 2.581, 11.866], [-12.838, 2.545, 11.911], [-3.666, 3.257, 11.873], [-9.149, 3.215, 11.855], [-14.659, 3.218, 11.89], [-1.856, 0.661, 11.891], [-7.349, 0.641, 11.874], [-12.845, 0.603, 11.879], [-4.626, 2.617, 13.407], [-10.098, 2.517, 13.352], [-15.623, 2.591, 13.438], [-4.655, 0.713, 13.456], [-10.118, 0.62, 13.378], [-15.619, 0.675, 13.374], [-0.911, 5.186, 13.442], [-6.431, 5.177, 13.438], [-11.893, 5.082, 13.408], [-0.923, 3.262, 13.439], [-6.441, 3.264, 13.43], [-11.882, 3.164, 13.47], [-16.613, 4.133, 15.919], [-31.013, 5.496, 14.909], [-18.642, 7.963, 14.913], [-23.697, 4.784, 15.855], [-21.388, 5.907, 15.513], [-25.952, 3.406, 15.794], [-28.316, 7.69, 15.413], [-18.905, 5.352, 15.695], [-16.591, 6.715, 16.061], [-20.944, 3.352, 15.871], [-26.067, 5.947, 15.612], [-23.649, 7.387, 15.374], [-28.741, 5.1, 15.908], [-30.798, 3.018, 15.748], [-17.79, 5.871, 18.151], [-31.86, 7.52, 18.164], [-20.087, 4.438, 18.095], [-24.777, 6.684, 17.75], [-22.51, 8.109, 17.987], [-27.128, 5.247, 18.041], [-29.509, 3.809, 18.085], [-17.762, 3.298, 18.11], [-31.856, 4.905, 18.08], [-20.102, 6.998, 18.069], [-24.808, 4.083, 18.146], [-22.416, 5.531, 18.007], [-27.186, 7.816, 17.97], [-29.538, 6.415, 18.131], [-16.412, 3.874, 20.376], [-30.559, 5.352, 20.376], [-18.77, 7.569, 20.376], [-23.486, 4.613, 20.376], [-21.128, 6.091, 20.376], [-25.844, 8.308, 20.376], [-28.201, 6.83, 20.376], [-18.77, 4.983, 20.376], [-16.412, 6.461, 20.376], [-21.128, 3.505, 20.376], [-25.844, 5.722, 20.376], [-23.486, 7.2, 20.376], [-28.201, 4.244, 20.376], [-30.559, 7.939, 20.376], [-17.34, 5.328, 22.592], [-31.487, 6.806, 22.592], [-19.698, 3.85, 22.592], [-24.413, 6.067, 22.592], [-22.056, 7.545, 22.592], [-26.771, 4.589, 22.592], [-29.129, 8.284, 22.592], [-17.34, 7.914, 22.592], [-31.487, 4.22, 22.592], [-19.698, 6.437, 22.592], [-24.413, 3.481, 22.592], [-22.056, 4.959, 22.592], [-26.771, 7.176, 22.592], [-29.129, 5.698, 22.592]]}, "structure_relaxed_by_DFT": {"cell_angstrom": [[0.0, 5.173, 0.0], [-16.504, 0.0, 0.0], [0.0, 0.0, 28.092]], "elements": ["Ga", "Ga", "Ga", "Ga", "Ga", "Ga", "N", "N", "N", "N", "N", "N", "Ga", "Ga", "Ga", "N", "N", "N", "Ga", "Ga", "Ga", "N", "N", "N", "Ga", "Ga", "Ga", "Ga", "Ga", "Ga", "N", "N", "N", "N", "N", "N", "Ga", "Ga", "Ga", "Ga", "Ga", "Ga", "N", "N", "N", "N", "N", "N", "Ga", "Ga", "Ga", "Ga", "Ga", "Ga", "N", "N", "N", "N", "N", "N", "Ga", "Ga", "Ga", "N", "N", "N", "Ga", "Ga", "Ga", "N", "N", "N", "Cu", "Cu", "Cu", "Cu", "Cu", "Cu", "Cu", "Au", "Au", "Au", "Au", "Au", "Au", "Au", "Cu", "Cu", "Cu", "Cu", "Cu", "Cu", "Cu", "Au", "Au", "Au", "Au", "Au", "Au", "Au", "Cu", "Cu", "Cu", "Cu", "Cu", "Cu", "Cu", "Au", "Au", "Au", "Au", "Au", "Au", "Au", "Cu", "Cu", "Cu", "Cu", "Cu", "Cu", "Cu", "Au", "Au", "Au", "Au", "Au", "Au", "Au"], "positions_angstrom": [[-3.49, 5.05, 5.707], [-8.991, 5.05, 5.707], [-14.493, 5.05, 5.707], [-2.012, 2.463, 5.707], [-7.513, 2.463, 5.707], [-13.014, 2.463, 5.707], [-3.68, 3.239, 5.5], [-9.181, 3.239, 5.5], [-14.682, 3.239, 5.5], [-1.822, 0.653, 5.5], [-7.324, 0.653, 5.5], [-12.825, 0.653, 5.5], [-4.595, 2.587, 7.051], [-10.097, 2.587, 7.051], [-15.598, 2.587, 7.051], [-4.59, 0.642, 7.08], [-10.091, 0.642, 7.08], [-15.593, 0.642, 7.08], [-0.906, 0.001, 7.051], [-6.408, 0.001, 7.051], [-11.909, 0.001, 7.051], [-0.912, 3.228, 7.08], [-6.413, 3.228, 7.08], [-11.914, 3.228, 7.08], [-3.668, 5.164, 8.689], [-9.169, 5.164, 8.689], [-14.67, 5.164, 8.689], [-1.834, 2.578, 8.689], [-7.335, 2.578, 8.689], [-12.837, 2.578, 8.689], [-3.668, 3.215, 8.689], [-9.169, 3.215, 8.689], [-14.67, 3.215, 8.689], [-1.834, 0.629, 8.689], [-7.335, 0.629, 8.689], [-12.837, 0.629, 8.689], [-0.929, 5.17, 10.285], [-6.409, 5.172, 10.275], [-11.922, 5.147, 10.27], [-4.582, 2.588, 10.274], [-10.094, 2.563, 10.261], [-15.584, 2.574, 10.279], [-0.912, 3.222, 10.266], [-6.411, 3.225, 10.257], [-11.926, 3.198, 10.28], [-4.579, 0.64, 10.278], [-10.093, 0.618, 10.259], [-15.598, 0.627, 10.256], [-3.686, 0.027, 11.919], [-9.155, -0.027, 11.851], [-14.675, -0.027, 11.843], [-1.84, 2.596, 11.859], [-7.326, 2.581, 11.852], [-12.834, 2.534, 11.897], [-3.658, 3.259, 11.857], [-9.141, 3.213, 11.836], [-14.656, 3.209, 11.879], [-1.856, 0.656, 11.882], [-7.354, 0.645, 11.854], [-12.852, 0.597, 11.864], [-4.611, 2.633, 13.413], [-10.068, 2.522, 13.359], [-15.605, 2.586, 13.453], [-4.673, 0.727, 13.402], [-10.134, 0.626, 13.33], [-15.632, 0.668, 13.338], [-0.927, 5.188, 13.462], [-6.451, 5.193, 13.443], [-11.9, 5.076, 13.404], [-0.905, 3.261, 13.4], [-6.429, 3.277, 13.385], [-11.858, 3.16, 13.414], [-16.606, 4.182, 15.867], [-31.018, 5.557, 14.893], [-18.641, 7.972, 14.865], [-23.688, 4.773, 15.826], [-21.38, 5.939, 15.45], [-25.932, 3.399, 15.745], [-28.316, 7.686, 15.337], [-18.906, 5.366, 15.658], [-16.604, 6.766, 16.036], [-20.94, 3.392, 15.833], [-26.077, 5.942, 15.549], [-23.645, 7.368, 15.292], [-28.755, 5.093, 15.88], [-30.796, 3.059, 15.705], [-17.826, 5.901, 18.102], [-31.86, 7.581, 18.115], [-20.098, 4.474, 18.053], [-24.789, 6.72, 17.677], [-22.526, 8.145, 17.931], [-27.148, 5.281, 17.998], [-29.536, 3.853, 18.062], [-17.771, 3.328, 18.06], [-31.88, 4.965, 18.035], [-20.126, 7.03, 18.013], [-24.828, 4.116, 18.081], [-22.434, 5.561, 17.963], [-27.201, 7.852, 17.901], [-29.547, 6.463, 18.073], [-16.404, 3.865, 20.312], [-30.551, 5.343, 20.312], [-18.762, 7.56, 20.312], [-23.478, 4.604, 20.312], [-21.12, 6.082, 20.312], [-25.835, 8.299, 20.312], [-28.193, 6.821, 20.312], [-18.762, 4.974, 20.312], [-16.404, 6.452, 20.312], [-21.12, 3.496, 20.312], [-25.835, 5.713, 20.312], [-23.478, 7.191, 20.312], [-28.193, 4.235, 20.312], [-30.551, 7.93, 20.312], [-17.332, 5.319, 22.528], [-31.478, 6.797, 22.528], [-19.69, 3.841, 22.528], [-24.405, 6.058, 22.528], [-22.047, 7.536, 22.528], [-26.763, 4.58, 22.528], [-29.121, 8.275, 22.528], [-17.332, 7.905, 22.528], [-31.478, 4.211, 22.528], [-19.69, 6.428, 22.528], [-24.405, 3.472, 22.528], [-22.047, 4.95, 22.528], [-26.763, 7.166, 22.528], [-29.121, 5.688, 22.528]]}, "run_times": ["search of a film's placings with PET-MAD (128 atoms): 136 s on 16 vCPUs (AMD EPYC).", "r²SCAN+rVV10 relaxation of a slab, 5 runs (56 to 128 atoms): 93 to 1,195 s each on 16 vCPUs (Intel Xeon).", "r²SCAN+rVV10 levels of a slab (128 atoms): 182 s on 16 vCPUs (Intel Xeon)."]}